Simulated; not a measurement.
{"formula": "VRh3", "space_group": "Pm-3m", "property": "orbital make-up of the electronic states", "method": {"name": "r²SCAN, with Löwdin's projections of the states", "program": "our DFT code", "known_error": "In our tests on 61 crystals, our DFT code and VASP agreed within 0.05 eV on a centre and 1 point on a share nine times in ten, but another choice of orbitals often changes a share by 10 to 60% of itself, and typically moves a centre by 0.1 eV, or by 0.3 for an early metal's d and 0.7 for a metal's p."}, "notes": ["Our DFT code projects the states on free atoms' orbitals, made orthogonal by Löwdin's method, and our own script averages over energy, so counts and shares are approximate.", "A shell's centre is the mean energy of the middle 80% of its filled states, over all its element's atoms, and its marks are the means around their 10% and 90% points. Its count includes its share of the bonds, so a formally empty shell has one too.", "Energies are from the Fermi level, and states are counted down to −12 eV, or −17 for V 3d. A shell may have gaps between its marks, so its centre is a mean and needn't be a level. Weight in a distant band can pull a mark far out, and the centre too.", "Densities of states are of both spins, and are converged to about 5%, except beside narrow peaks and in dips. Those at the Fermi level are averaged over about 0.1 eV, so beside a steep edge they take in its tail.", "The rest of the states lies in shells that aren't named, such as most elements' outer s, or in no orbital, as between the atoms. Most metals' empty p shells aren't projected on, so their neighbours' counts and shares take in part of that weight.", "The remaining notes are on the crystal's structure and ground state.", "A real form can lie above another if it is made at high pressure or temperature. DFT can also misrank two forms, as r²SCAN puts rutile above anatase, and hcp Co above bcc."], "caution": "The crystal's structure or ground state is in some doubt; see the notes after the results.", "values": {"filled_shells": {"V 3d": {"electrons_per_atom": 3.7, "centre_eV": -2.46, "lower_mark_eV": -5.1, "upper_mark_eV": -0.6}, "Rh 4d": {"electrons_per_atom": 8.2, "centre_eV": -3.23, "lower_mark_eV": -5.4, "upper_mark_eV": -1.0}}, "states_at_the_fermi_level_per_eV_per_atom": 0.52, "mean_states_per_eV_per_atom_in_ranges_from_the_fermi_level": {"−1.5 to 0 eV": 1.05, "−0.3 to 0 eV": 0.56, "0 to 0.3 eV": 0.57, "0 to 1.5 eV": 1.35}, "shares_at_the_fermi_level_percent": {"Rh 4d": 65, "V 3d": 25, "the rest": 9}, "states_at_the_fermi_level_per_eV_per_atom_of_its_element": {"V 3d": 0.53, "Rh 4d": 0.46}}, "structure": {"cell": {"a": 3.774}, "sites": [["V", "1a", 0, 0, 0], ["Rh", "3c", 0, 0.5, 0.5]], "relaxed_in": "r²SCAN", "starting_structure": "a measured one from the Crystallography Open Database"}, "ground_state": {"method": "r²SCAN", "program": "our DFT code", "energy_above_hull_meV_per_atom": 9, "magnetic_order": "none"}, "notes_on_the_results": {"notes": ["Within 1.5 eV of the Fermi level the density of states, per eV and atom and averaged over about 0.1 eV, is highest (1.98) at +0.65 eV. Within 1.5 eV of the Fermi level it is lowest (0.52) at −0.05 eV.", "The remaining notes are on the crystal's structure and ground state.", "The crystal lies 9 meV per atom above another structure of this formula, one from the Materials Project in space group P6_3/mmc."]}, "run_times": {"this_property": ["Our DFT code, r²SCAN single point with density of states (4 atoms, 10×10×10 k-mesh, 17×17×17 k-mesh for the density of states): 11 s on 4 vCPUs (Intel Xeon)."]}}